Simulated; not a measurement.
{"formula": "K2SnCl4", "space_group": "Cmmm", "property": "Mössbauer parameters", "of": {"nucleus": "119Sn"}, "method": {"name": "r²SCAN+rVV10", "program": "dft", "known_error": "In our tests its isomer shifts missed 27 measured ones by 0.12 mm/s on average, and its splittings were typically a quarter off, and too large for tin(II)."}, "notes": ["The parameters are for atoms at rest. Velocities are for the γ ray of 23.87 keV. The splitting has the sign of eQVzz, for the excited level's tabulated quadrupole moment Q of −132 mb (Stone, IAEA, INDC(NDS)-0833, 2021).", "The isomer shift is against CaSnO₃ or SnO₂, from the density at the nucleus by a straight line that is fitted to the measured shifts of 27 sites. How well it ranks similar crystals hasn't been tested.", "Spin–orbit coupling is left out, which can move the gradients at and beside Sn. In our tests it moved some heavy elements' by next to nothing, and Bi's in Bi₂Se₃ by over half.", "The remaining notes are on the crystal's structure and ground state.", "The crystal lies 48 meV per atom above another structure of this formula, one built by analogy with a form of K₂SrCl₄, in space group Cc.", "The gap of a halide in r²SCAN+rVV10 is typically 25 to 35% too narrow, by our tests."], "structure": {"cell": {"a": 8.923, "b": 12.428, "c": 4.285}, "sites": [["K", "4e", 0.25, 0.25, 0], ["Sn", "2c", 0.5, 0, 0.5], ["Cl", "4g", 0.2855, 0, 0], ["Cl", "4j", 0, 0.2723, 0.5]], "relaxed_in": "r²SCAN+rVV10", "starting_structure": "a calculated one from the Alexandria database"}, "values": {"sites": {"Sn": {"isomer_shift_mm_per_s": 4.38, "quadrupole_splitting_mm_per_s": -0.27, "Vzz_1e21_V_per_m2": 3.07, "asymmetry": 0.56, "Vzz_axis": "along a"}}}, "ground_state": {"method": "r²SCAN+rVV10", "program": "dft", "energy_above_hull_meV_per_atom": 48, "magnetic_order": "none"}, "notes_on_the_results": {"notes": ["By Löwdin's projections, Sn's valence shell holds 1.94 s and 1.33 p electrons, of which the p orbital along the axis of Vzz holds 0.41 electrons, and the two across it 0.46 each on average. These counts move charge from anions to cations, so they compare only between sites with like neighbours, and to about 0.03 electron. In our tests an imbalance of under 0.2 electron followed the gradient poorly. In a few test crystals an s electron was worth about +3.6 mm/s of shift, and a p electron −0.4."]}, "run_times": {"this_property": ["r²SCAN+rVV10 single point with electric field gradients (7 atoms, 150 k-points): 22 s on 4 vCPUs (Intel Xeon).", "r²SCAN+rVV10 single point (7 atoms, 150 k-points): 22 s on 4 vCPUs (Intel Xeon).", "Together these used 2.9 vCPU-minutes."]}}